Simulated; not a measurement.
{"formula": "Zr5AlSb3", "space_group": "P6_3/mcm", "property": "electric field gradients and quadrupole couplings", "method": {"name": "r²SCAN", "program": "dft", "known_error": "In our tests on 74 crystals, 83 quadrupole couplings of various elements lay typically 10% from the measured ones, and within 25% four times in five, though small ones can be far off."}, "notes": ["The gradients are for atoms at rest. Vzz is the tensor's principal value of largest size. A coupling is the size of eQVzz/h, for the isotope's tabulated quadrupole moment Q (Stone, IAEA, INDC(NDS)-0833, 2021). A site's number counts its element's sites in the structure's order.", "Spin–orbit coupling is left out, which can move the gradients at and beside Sb. In our tests it moved some heavy elements' by next to nothing, and Bi's in Bi₂Se₃ by over half."], "caution": "Some of these results are doubtful; see the notes after them.", "structure": {"cell": {"a": 8.691, "c": 5.842}, "sites": [["Zr", "4d", "1/3", "2/3", 0], ["Zr", "6g", 0.2702, 0, 0.25], ["Al", "2b", 0, 0, 0], ["Sb", "6g", 0.6124, 0, 0.25]], "relaxed_in": "r²SCAN", "starting_structure": "a calculated one from the Materials Project"}, "values": {"sites": {"Zr1": {"Vzz_1e21_V_per_m2": -2.23, "asymmetry": 0.0, "isotope": "91Zr", "quadrupole_coupling_size_MHz": 9.49, "highest_NQR_line_MHz": 2.85}, "Zr2": {"Vzz_1e21_V_per_m2": -2.4, "asymmetry": 0.27, "isotope": "91Zr", "quadrupole_coupling_size_MHz": 10.2, "highest_NQR_line_MHz": 3.03}, "Al": {"Vzz_1e21_V_per_m2": 0.86, "asymmetry": 0.0, "isotope": "27Al", "quadrupole_coupling_size_MHz": 3.04, "highest_NQR_line_MHz": 0.911}, "Sb": {"Vzz_1e21_V_per_m2": -6.42, "asymmetry": 0.37, "Vzz_axis": "at right angles to c", "isotope": "121Sb", "quadrupole_coupling_size_MHz": 84.3, "highest_NQR_line_MHz": 24.7}}}, "ground_state": {"method": "r²SCAN", "program": "dft", "energy_above_hull_meV_per_atom": 0, "magnetic_order": "none"}, "notes_on_the_results": {"notes": ["By Löwdin's projections, Sb's p orbital along the axis of Vzz holds 1.25 electrons, and the two across it 1.18 each on average. These counts move charge from anions to cations, so they compare only between sites with like neighbours, and to about 0.03 electron. In our tests an imbalance of under 0.2 electron followed the gradient poorly.", "At Zr1, Zr2 and Al, a coarser mesh of k-points may change the gradient by up to a quarter, or by 0.04 × 10²¹ V/m² where it is small."]}, "run_times": {"this_property": ["r²SCAN single point with electric field gradients, 2 runs (18 atoms): 9 s (324 k-points) and 14 s (704 k-points) on 16 vCPUs (AMD EPYC).", "r²SCAN single point (18 atoms, 324 k-points): 13 s on 16 vCPUs (AMD EPYC).", "Together these used 9.6 vCPU-minutes."]}}